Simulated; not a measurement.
{"defect": "interstitial O", "place": "2.4 Å into the amorphous HfO₂ from interface 1, amorphous In₂O₃ under amorphous HfO₂", "stack": "amorphous HfO₂ on amorphous In₂O₃", "series": ["interstitial O in a stack of amorphous HfO₂ on amorphous In₂O₃, by its depth at interface 1, amorphous In₂O₃ under amorphous HfO₂"], "model": "The clean cell has 250 atoms and is 11.0 × 11.0 Å in the plane. It repeats 14 Å of amorphous In₂O₃ and 12 Å of amorphous HfO₂, with no vacuum. The periodic stack has 14 Å of amorphous In₂O₃ and 12 Å of amorphous HfO₂, with two abrupt interfaces and no hydrogen. Both glasses were melted and quenched together, with walls to keep their cations from mixing, on the learned potential NEP89, and then annealed on the learned potential PET-MAD, while a restraint kept the layers from polarising along the normal. This one was chosen from 8 that r²SCAN relaxed, by their energies, gaps, built-in fields and odd coordinations. r²SCAN aged it by keeping whichever of 420 local disturbances lowered it without ordering the glass further, and relaxed its atoms and its period at a fixed area. It is one model of many possible local structures.", "method": "Plane-wave PAW DFT in our DFT code, with waves that fade out about a cutoff of 510 eV and end at 561, the one k-point (¼, ¼, ¼) and 0.01 eV of Gaussian smearing. The meta-GGA r²SCAN and the screened hybrid HSE06 each relaxed all the atoms, at a fixed lattice. The learned potential PET-MAD, which knows no charge, relaxed 76 starts near this site and proposed 28 forms. Rough neutral single points, and then the relaxed states' orbitals, suggested which charges could be stable with the Fermi level between about -0.3 and 3.6 eV on HSE06's scale below. No charge past ±4 was tried, nor past ±2 in a cell that differs from the clean one only by an O atom or an added H. r²SCAN relaxed the likeliest forms, and some that were built by rule, with the charge +2, +1, 0, −1 or −2. In each charge that it held, it also relaxed any new form among the lowest two that another learned potential found from those forms and 32 or more distortions. That search had two rounds, whose starts and forms are counted together, repeats included. The second had more and other distortions, and handed up to twice as many forms to r²SCAN. HSE06 relaxed the lowest of them and further starts, with the charge +2, +1, 0, −1 or −2. Each charge's lowest state was then solved again, in every functional, with a free spin and a search for lower electronic states. A charge counts only if it stays at the defect. Its periodic images are removed by this study's own solution of Komsa and Pasquarello's model, with a Gaussian charge and a fitted dipole between layers of calculated permittivity, lined up at the far atoms. As a check, HSE06 relaxed each state again in a cell of twice the area, without that search. A layer's band edges are calculated apart, in the same functional on a k-mesh, and lined up by the potential at its inner atoms. They are the bulk material's, and lack a thin layer's confinement, though a monolayer's are those of the lone sheet. A crystal's have r²SCAN's shift from spin–orbit coupling, which nothing else has, and a glass's lie in the tails of its bands. No energy has vibrations or temperature.", "known_errors": "Against 10 measured levels of dangling bonds at Si and SiC under SiO₂, HSE06 was 0.58 eV off on average (28% of the gap). That failed our check, as it did no better between like cases than predicting no change. On Si its +1/0 levels were on average 0.31 eV too low (28%), and its 0/−1 levels 0.13 eV too high (12%). On SiC those of a C adatom over a second-layer C, which may not be the measured centre, were 2.01 eV too high (62%). Against 46 measured levels of main-group defects in bulk crystals, placed in the middle of such stacks' channels, HSE06 gave a value for 43, and was 0.13 eV off on average (7% of the gap). That missed our marks, but beat predicting no change between like cases. Against 24 measured levels of transition metals placed likewise, HSE06 was 0.18 eV off on average (13% of the gap). That passed our check. Against 9 measured levels in insulators, which are less surely assigned, HSE06 gave a value for 7, and was 0.54 eV off on average (8% of the insulator's calculated gap), mostly too low. That missed our marks, but beat predicting no change between like cases. Against 36 measured valence offsets at insulators, HSE06 was 0.73 eV off on average (36% of their size), mostly too low. That missed our marks, but beat predicting no change between like cases. HSE06's isotropic hyperfine couplings were a median of 22% from 9 measured ones. That missed our marks, but beat predicting no change between like cases. A 4×4 k-mesh moved r²SCAN's formation energies of seven defects by up to 0.03 eV (about 1%) in a stack on Si that is 12 Å wide, and a Si vacancy's by 0.18 eV (about 5%) in one of 11 Å. The search for forms had one round unless the method says two, and it can miss a lower one, above all in a glass. After one round, a harder search put some charge over 0.1 eV lower in r²SCAN in 18 of 70 random defects, by 0.55 eV on average (19% of those formation energies) and up to 1.3. After two, a third round did so in 8 of 50 others, by 0.47 eV on average (23% of those formation energies) and up to 1.0. A state with fewer than two unpaired electrons had our DFT code's light search for lower electronic states, and its standard one lowered none of 180 such states. In 139 defects, VASP's r²SCAN levels on the same structures differed by 0.02 eV on average (0.8% of the first layer's HSE06 gap).", "notes": ["In HSE06's charge +1, 0, −1 and −2 the added atom has displaced one of the stack's own, which leaves O203 as the interstitial. ", "The defect may have further levels in its own layer's wider gap, since a charge whose orbital lies in the bands of amorphous In₂O₃ can't be kept on it here.", "A level within about 1 eV of an edge of amorphous HfO₂ may be that of a carrier which the glass traps by itself, beside the defect.", "In charge +2 it lies 0.9 Å into the amorphous In₂O₃ from interface 1, amorphous In₂O₃ under amorphous HfO₂.", "At a level outside the gap of amorphous In₂O₃, one of the two charges would in time give its carrier to those bands. It stays at the defect here, since this thin cell's gap is wider or its own atoms hold it.", "In the cell of twice the area, the stack rearranged far from the defect in charge +1, 0 and −1, so that gives no check."], "conventions": "Edges, levels and orbitals count from each functional's own valence edge of amorphous In₂O₃, where that layer comes nearest to the defect. A formation energy has the Fermi level there, and exchanges atoms with O₂ molecules. Atoms keep their numbers in the clean stack. The near atoms' places count from the defect's centre, with z across the layers. Each is at its periodic image nearest that, so a bond may cross the cell's edge. An IAO charge is an atom's charge in our DFT code's intrinsic atomic orbitals. A distortion includes any shift of whole layers against each other, which so small a cell can exaggerate.", "band_edges_eV": {"HSE06": {"amorphous In₂O₃": {"valence": 0.0, "conduction": 2.04}, "amorphous HfO₂": {"valence": -0.3, "conduction": 5.26}}, "HISS": {"amorphous In₂O₃": {"valence": 0.0, "conduction": 2.96}, "amorphous HfO₂": {"valence": -0.32, "conduction": 6.04}}, "TASK": {"amorphous In₂O₃": {"valence": 0.0, "conduction": 2.02}, "amorphous HfO₂": {"valence": -0.3, "conduction": 5.02}}, "r²SCAN": {"amorphous In₂O₃": {"valence": 0.0, "conduction": 1.12}, "amorphous HfO₂": {"valence": -0.29, "conduction": 4.15}}}, "lowest held charges as the Fermi level rises through the gap of amorphous In₂O₃": {"HSE06": ["+2", "+1", "0", "−2"], "HISS": ["+2", "+1", "0", "−2"], "TASK": ["+1", "0", "−2"], "r²SCAN": ["+1", "0", "−2"]}, "charge_transition_levels": [{"charges": "+2/+1", "eV": {"HSE06": 0.51, "HISS": 0.89, "TASK": -0.46, "r²SCAN": -0.45}, "against amorphous In₂O₃": {"in the gap": ["HSE06", "HISS"], "under the valence edge": ["TASK", "r²SCAN"]}, "in_HSE06": {"both_charges_can_be_the_lowest": true, "note": "The two charges differ in their bonds, so the distortion and any relaxation energy include that rebonding, which may have a barrier.", "from the edges of amorphous In₂O₃, eV": {"over_valence": 0.51, "under_conduction": 1.52}, "from the edges of amorphous HfO₂, eV": {"over_valence": 0.81, "under_conduction": 4.75}}}, {"charges": "+1/0", "eV": {"HSE06": 0.76, "HISS": 1.09, "TASK": 0.04, "r²SCAN": 0.15}, "against amorphous In₂O₃": {"in the gap": ["HSE06", "HISS", "TASK", "r²SCAN"]}, "in_HSE06": {"both_charges_can_be_the_lowest": true, "from the edges of amorphous In₂O₃, eV": {"over_valence": 0.76, "under_conduction": 1.27}, "from the edges of amorphous HfO₂, eV": {"over_valence": 1.06, "under_conduction": 4.5}, "at the fixed atoms of charge +1": {"vertical_level_eV": 2.29, "relaxation_energy_eV": 1.52}}}, {"charges": "0/−1", "eV": {"HSE06": 2.05, "HISS": 2.64, "TASK": 1.1, "r²SCAN": 0.98}, "against amorphous In₂O₃": {"over the conduction edge": ["HSE06"], "in the gap": ["HISS", "TASK", "r²SCAN"]}, "in_HSE06": {"both_charges_can_be_the_lowest": false, "note": "The two charges differ in their bonds, so the distortion and any relaxation energy include that rebonding, which may have a barrier.", "from the edges of amorphous In₂O₃, eV": {"over_valence": 2.05, "under_conduction": -0.01}, "from the edges of amorphous HfO₂, eV": {"over_valence": 2.34, "under_conduction": 3.21}, "at the fixed atoms of charge −1": {"vertical_level_eV": -0.01, "relaxation_energy_eV": 2.06}}}, {"charges": "0/−2", "eV": {"HSE06": 1.52, "HISS": 1.99, "TASK": 0.67, "r²SCAN": 0.69}, "against amorphous In₂O₃": {"in the gap": ["HSE06", "HISS", "TASK", "r²SCAN"]}, "in_HSE06": {"both_charges_can_be_the_lowest": true, "mass_weighted_distortion_angstrom_root_u": 12.8, "that without the shift of the whole amorphous In₂O₃ against the rest": 11.6, "note": "The two charges differ in their bonds, so the distortion and any relaxation energy include that rebonding, which may have a barrier.", "from the edges of amorphous In₂O₃, eV": {"over_valence": 1.52, "under_conduction": 0.52}, "from the edges of amorphous HfO₂, eV": {"over_valence": 1.81, "under_conduction": 3.74}}}, {"charges": "−1/−2", "eV": {"HSE06": 0.99, "HISS": 1.34, "TASK": 0.25, "r²SCAN": 0.4}, "against amorphous In₂O₃": {"in the gap": ["HSE06", "HISS", "TASK", "r²SCAN"]}, "in_HSE06": {"both_charges_can_be_the_lowest": false, "note": "The two charges differ in their bonds, so the distortion and any relaxation energy include that rebonding, which may have a barrier.", "from the edges of amorphous In₂O₃, eV": {"over_valence": 0.99, "under_conduction": 1.05}, "from the edges of amorphous HfO₂, eV": {"over_valence": 1.29, "under_conduction": 4.27}, "at the fixed atoms of charge −1": {"vertical_level_eV": 2.57, "relaxation_energy_eV": 1.58}}}], "U = E(q+1) + E(q−1) − 2E(q), in eV, by q": {"+1": {"HSE06": 0.25, "HISS": 0.21, "TASK": 0.5, "r²SCAN": 0.61}, "0": {"HSE06": 1.28, "HISS": 1.55, "TASK": 1.06, "r²SCAN": 0.83}, "−1": {"HSE06": -1.05, "HISS": -1.29, "TASK": -0.86, "r²SCAN": -0.58}}, "charge_states": [{"charge": "+2", "formation_energy_eV": {"HSE06": -0.76, "HISS": -1.71, "r²SCAN": 0.76}, "in_HSE06": {"net_spin_moment_mu_B": 0, "atoms": [{"atom": "O251", "bonds_angstrom": {"O220": 1.42, "O237": 1.424, "Hf139": 2.329}, "bond_angles_degrees": [102.8, 115.1, 120.4], "iao_charge": -0.01}, {"atom": "In12", "bonds_angstrom": {"O111": 2.048, "O107": 2.126, "O130": 2.167, "O87": 2.184, "O61": 2.198}, "iao_charge": 1.22, "iao_charge_in_the_clean_stack": 1.23}, {"atom": "O220", "bonds_angstrom": {"O251": 1.42, "In3": 2.198, "In21": 2.466}, "bond_angles_degrees": [82.3, 110.3, 127.3], "iao_charge": -0.4, "iao_charge_in_the_clean_stack": -0.84}, {"atom": "In13", "bonds_angstrom": {"O60": 2.055, "O84": 2.077, "O56": 2.079, "O185": 2.082, "O174": 2.17}, "iao_charge": 1.19, "iao_charge_in_the_clean_stack": 1.19}, {"atom": "O90", "bonds_angstrom": {"In38": 2.097, "In1": 2.129, "Hf146": 2.203}, "bond_angles_degrees": [103.5, 106.0, 109.9], "iao_charge": -0.82, "iao_charge_in_the_clean_stack": -0.81}, {"atom": "In24", "bonds_angstrom": {"O107": 2.079, "O202": 2.081, "O84": 2.165, "O68": 2.171, "O61": 2.315}, "iao_charge": 1.23, "iao_charge_in_the_clean_stack": 1.22}, {"atom": "O174", "bonds_angstrom": {"Hf166": 2.095, "Hf147": 2.167, "In13": 2.17}, "bond_angles_degrees": [93.9, 106.2, 111.6], "iao_charge": -0.8, "iao_charge_in_the_clean_stack": -0.8}, {"atom": "Hf139", "bonds_angstrom": {"O197": 1.982, "O107": 2.076, "O224": 2.156, "O243": 2.195, "O113": 2.214, "O250": 2.318, "O251": 2.329}, "iao_charge": 1.62, "iao_charge_in_the_clean_stack": 1.65}], "new_bonds_angstrom": {"In13–O174": 2.17, "Hf139–O250": 2.32, "Hf139–O251": 2.33, "O220–O251": 1.42, "O237–O251": 1.42}, "broken_bonds_angstrom": {"In12–O220": 2.61, "In13–O90": 2.94, "In24–O174": 2.65, "Hf139–O237": 3.2}, "largest_move_of_a_host_atom_angstrom": {"within 5 Å": 0.81, "beyond": 0.23}, "included_correction_for_periodic_images_eV": 0.23, "near_atoms_angstrom": {"O203": [-0.33, -0.19, 0.55], "In17": [-0.93, -1.1, -1.25], "Hf156": [1.33, -1.15, 1.34], "Hf147": [-1.6, 1.34, 0.99], "O190": [0.21, 2.18, 1.45], "O126": [0.47, -2.59, 0.06], "O185": [-0.97, 2.36, -0.92], "O102": [-2.7, 0.11, -0.77], "O251": [2.14, 1.64, -0.97], "O113": [2.89, -0.69, 0.0], "O120": [-0.85, 0.55, -2.81], "O243": [2.33, 0.55, 2.13], "O225": [0.54, -1.73, -2.67], "O220": [2.25, 1.07, -2.27], "In3": [0.38, 2.19, -2.58], "O201": [-2.84, -0.2, 2.07], "In21": [2.52, -1.37, -2.12], "O235": [0.68, -1.62, 3.19], "O237": [1.88, 3.01, -1.24], "Hf139": [3.78, 1.24, 0.63], "Hf146": [-0.89, -3.99, 0.33], "O174": [-3.23, 2.68, 0.5], "O224": [3.0, 3.04, 1.53], "In13": [-1.95, 4.14, -0.45], "In1": [-0.76, -3.77, -3.12], "O56": [-0.55, 4.89, 0.9], "O90": [-0.01, -4.9, -1.48], "In38": [2.05, -4.54, -1.24], "O130": [4.45, -0.61, -2.5], "O84": [-3.15, 3.66, -2.08], "O107": [4.72, 2.12, -1.0], "O87": [-4.28, 0.62, -3.02], "O250": [5.39, -0.42, 0.4], "Hf166": [-3.98, 3.38, 2.33], "O60": [-2.84, -5.02, -0.21], "In12": [4.72, 1.47, -3.02], "O197": [5.35, 1.8, 1.71], "In24": [-5.05, 3.8, -1.06], "O111": [4.72, 1.14, -5.04], "O68": [-5.14, 4.69, 0.92], "O61": [-5.44, 3.48, -3.32], "O202": [-5.45, -5.28, -1.73]}}, "change of HSE06's formation energy in a cell of twice the area, eV": 0.03, "higher_forms_without_the_electronic_search": {"HSE06": [{"eV_higher": 0.05, "net_spin_moment_mu_B": 0, "new_bonds_angstrom": {"In2–O216": 2.39, "In3–O251": 2.26, "In13–O174": 2.22, "In31–O251": 2.24, "Hf139–O250": 2.38, "Hf139–O251": 2.42, "O220–O237": 1.41, "O237–O251": 1.43}, "broken_bonds_angstrom": {"In2–O79": 2.81, "In3–O237": 2.51, "In13–O90": 2.71, "In21–O220": 3.97, "In31–O237": 3.03, "O113–Hf142": 3.0, "Hf139–O237": 3.24}}], "r²SCAN": [{"eV_higher": 0.41, "net_spin_moment_mu_B": 0, "new_bonds_angstrom": {"In13–O174": 2.28, "Hf139–O250": 2.3, "Hf139–O251": 2.38, "O220–O251": 1.45, "O237–O251": 1.44}, "broken_bonds_angstrom": {"In12–O220": 3.45, "In13–O90": 2.56, "Hf139–O237": 3.27, "Hf149–O224": 2.88}}]}}, {"charge": "+1", "formation_energy_eV": {"HSE06": -0.25, "HISS": -0.82, "r²SCAN": 0.31}, "in_HSE06": {"net_spin_moment_mu_B": 1, "atoms": [{"atom": "O251", "bonds_angstrom": {"Hf147": 2.02, "Hf156": 2.098, "In17": 2.106}, "bond_angles_degrees": [103.1, 107.2, 127.9], "iao_charge": -0.78}, {"atom": "O190", "bonds_angstrom": {"Hf147": 2.101, "Hf149": 2.14, "In31": 2.338}, "bond_angles_degrees": [92.2, 125.0, 136.2], "iao_charge": -0.59, "iao_charge_in_the_clean_stack": -0.75}, {"atom": "O129", "bonds_angstrom": {"Hf169": 2.103, "Hf131": 2.225, "Hf166": 2.262}, "bond_angles_degrees": [100.0, 103.1, 115.5], "iao_charge": -0.65, "iao_charge_in_the_clean_stack": -0.78}, {"atom": "In13", "bonds_angstrom": {"O185": 2.058, "O60": 2.058, "O84": 2.085, "O56": 2.109, "O174": 2.191}, "iao_charge": 1.2, "iao_charge_in_the_clean_stack": 1.19}, {"atom": "O90", "bonds_angstrom": {"In38": 2.092, "In1": 2.135, "Hf146": 2.209}, "bond_angles_degrees": [105.7, 106.9, 108.4], "iao_charge": -0.83, "iao_charge_in_the_clean_stack": -0.81}, {"atom": "In17", "bonds_angstrom": {"O91": 2.078, "O251": 2.106, "O225": 2.114, "O120": 2.217, "O102": 2.226, "O126": 2.302}, "iao_charge": 1.2, "iao_charge_in_the_clean_stack": 1.19}, {"atom": "O203", "bonds_angstrom": {"O235": 1.437, "Hf156": 2.159, "Hf144": 2.21}, "bond_angles_degrees": [71.4, 120.1, 160.1], "iao_charge": -0.42, "iao_charge_in_the_clean_stack": -0.79}, {"atom": "In24", "bonds_angstrom": {"O107": 2.057, "O202": 2.077, "O84": 2.14, "O68": 2.237, "O61": 2.3}, "iao_charge": 1.22, "iao_charge_in_the_clean_stack": 1.22}], "new_bonds_angstrom": {"In13–O174": 2.19, "In17–O251": 2.11, "Hf144–O203": 2.21, "Hf147–O251": 2.02, "Hf156–O251": 2.1, "O203–O235": 1.44}, "broken_bonds_angstrom": {"In13–O90": 3.02, "In17–O203": 3.83, "In24–O174": 2.87, "O129–Hf147": 3.05, "Hf147–O203": 3.09}, "largest_move_of_a_host_atom_angstrom": {"within 5 Å": 2.17, "beyond": 0.3}, "hirshfeld_spins": {"O190": 0.49, "O129": 0.4}, "hyperfine_couplings_MHz": [{"atom": "O190", "isotope": "O-17", "isotropic": -80.1, "principal_values": [-251.3, 4.6, 6.4]}, {"atom": "O129", "isotope": "O-17", "isotropic": -103.9, "principal_values": [-244.1, -34.3, -33.4]}, {"atom": "O98", "isotope": "O-17", "isotropic": -13.8, "principal_values": [-25.4, -8.1, -8.0]}, {"atom": "O251", "isotope": "O-17", "isotropic": -3.9, "principal_values": [-9.4, -1.2, -1.0]}], "included_correction_for_periodic_images_eV": 0.02, "near_atoms_angstrom": {"O251": [-0.07, 0.04, 0.06], "Hf156": [1.25, -1.12, 1.2], "In17": [-0.85, -1.22, -1.44], "Hf147": [-1.69, 1.06, 0.69], "O126": [0.37, -2.55, -0.02], "O185": [-0.99, 2.36, -1.0], "O203": [-0.56, -1.26, 2.38], "O102": [-2.62, 0.02, -0.89], "O190": [-0.25, 2.23, 1.67], "O243": [2.01, 0.63, 2.05], "O113": [2.9, -0.57, -0.01], "O120": [-0.72, 0.48, -2.86], "In3": [0.8, 1.91, -2.32], "O237": [1.87, 2.44, -0.6], "O225": [0.58, -1.92, -2.82], "O201": [-2.89, -0.13, 1.93], "O235": [0.57, -1.49, 3.24], "O91": [-1.89, -3.02, -1.42], "Hf149": [1.15, 1.94, 3.26], "In31": [1.1, 3.84, 0.65], "Hf146": [-0.95, -3.99, 0.3], "O174": [-3.18, 2.59, 0.65], "Hf144": [-2.58, -1.89, 3.0], "In13": [-1.99, 4.07, -0.44], "O129": [-1.83, 3.11, 2.94], "O56": [-0.61, 4.91, 0.91], "In1": [-0.73, -3.86, -3.15], "O90": [0.02, -4.92, -1.46], "O107": [4.62, 2.05, -1.03], "In38": [2.07, -4.54, -1.29], "O84": [-3.23, 3.57, -2.05], "Hf169": [-2.15, 2.02, 4.71], "Hf166": [-3.97, 3.52, 2.33], "O60": [-2.85, -5.07, -0.23], "Hf131": [-0.99, 5.15, 3.22], "In24": [-5.15, 3.69, -1.13], "O68": [-5.18, 4.66, 0.89], "O61": [-5.49, 3.36, -3.38], "O202": [-5.49, -5.36, -1.79]}}, "higher_forms_without_the_electronic_search": {"r²SCAN": [{"eV_higher": 0.38, "net_spin_moment_mu_B": 1, "new_bonds_angstrom": {"In3–O226": 2.32, "Hf139–O250": 2.4, "Hf139–O251": 2.28, "O237–O251": 1.33}, "broken_bonds_angstrom": {"In3–O185": 3.26, "Hf139–O237": 3.21}}, {"eV_higher": 0.48, "net_spin_moment_mu_B": 1, "new_bonds_angstrom": {"In3–O251": 2.33, "Hf139–O250": 2.34, "Hf139–O251": 2.2, "O237–O251": 1.43}, "broken_bonds_angstrom": {"Hf139–O237": 3.1}}]}}, {"charge": "0", "formation_energy_eV": {"HSE06": 0.52, "HISS": 0.27, "r²SCAN": 0.46}, "in_HSE06": {"net_spin_moment_mu_B": 0, "atoms": [{"atom": "O251", "bonds_angstrom": {"Hf147": 2.041, "In17": 2.073, "Hf156": 2.086}, "bond_angles_degrees": [105.3, 109.4, 124.2], "iao_charge": -0.79}, {"atom": "In13", "bonds_angstrom": {"O60": 2.061, "O185": 2.07, "O84": 2.088, "O56": 2.102, "O174": 2.169}, "iao_charge": 1.19, "iao_charge_in_the_clean_stack": 1.19}, {"atom": "O90", "bonds_angstrom": {"In38": 2.092, "In1": 2.127, "Hf146": 2.224}, "bond_angles_degrees": [104.6, 105.9, 107.9], "iao_charge": -0.83, "iao_charge_in_the_clean_stack": -0.81}, {"atom": "In17", "bonds_angstrom": {"O91": 2.07, "O251": 2.073, "O225": 2.122, "O102": 2.214, "O120": 2.234, "O126": 2.339}, "iao_charge": 1.19, "iao_charge_in_the_clean_stack": 1.19}, {"atom": "O203", "bonds_angstrom": {"O235": 1.439, "Hf156": 2.161, "Hf144": 2.216}, "bond_angles_degrees": [71.7, 119.5, 160.2], "iao_charge": -0.42, "iao_charge_in_the_clean_stack": -0.79}, {"atom": "In24", "bonds_angstrom": {"O107": 2.052, "O202": 2.078, "O84": 2.138, "O68": 2.218, "O61": 2.336}, "iao_charge": 1.22, "iao_charge_in_the_clean_stack": 1.22}, {"atom": "O174", "bonds_angstrom": {"Hf166": 2.079, "Hf147": 2.154, "In13": 2.169}, "bond_angles_degrees": [95.6, 109.1, 126.1], "iao_charge": -0.81, "iao_charge_in_the_clean_stack": -0.8}, {"atom": "O129", "bonds_angstrom": {"Hf169": 2.005, "Hf131": 2.11, "Hf166": 2.139}, "bond_angles_degrees": [104.0, 106.9, 121.4], "iao_charge": -0.76, "iao_charge_in_the_clean_stack": -0.78}], "new_bonds_angstrom": {"In13–O174": 2.17, "In17–O251": 2.07, "Hf144–O203": 2.22, "Hf147–O251": 2.04, "Hf156–O251": 2.09, "O203–O235": 1.44}, "broken_bonds_angstrom": {"In13–O90": 2.99, "In17–O203": 3.81, "In24–O174": 2.93, "O129–Hf147": 3.19, "Hf147–O203": 3.04}, "largest_move_of_a_host_atom_angstrom": {"within 5 Å": 2.13, "beyond": 0.27}, "included_correction_for_periodic_images_eV": 0.0, "near_atoms_angstrom": {"O251": [0.0, 0.0, 0.0], "Hf147": [-1.55, 1.12, 0.72], "In17": [-0.84, -1.23, -1.45], "Hf156": [1.3, -1.12, 1.19], "O126": [0.42, -2.59, -0.03], "O190": [-0.06, 2.17, 1.57], "O203": [-0.52, -1.24, 2.35], "O102": [-2.57, 0.03, -0.88], "O185": [-0.94, 2.37, -1.0], "O113": [2.93, -0.57, -0.03], "O120": [-0.69, 0.48, -2.87], "O243": [2.13, 0.58, 2.08], "In3": [0.85, 1.89, -2.32], "O237": [1.97, 2.44, -0.64], "O201": [-2.84, -0.09, 1.94], "O225": [0.6, -1.93, -2.83], "O235": [0.59, -1.47, 3.23], "O91": [-1.87, -3.02, -1.43], "O174": [-3.1, 2.61, 0.71], "Hf146": [-0.93, -4.0, 0.32], "Hf144": [-2.56, -1.86, 2.98], "In13": [-1.97, 4.07, -0.43], "O129": [-1.92, 3.22, 3.09], "O56": [-0.59, 4.91, 0.92], "In1": [-0.71, -3.87, -3.15], "In38": [2.05, -4.53, -1.26], "O90": [0.01, -4.95, -1.46], "O84": [-3.21, 3.56, -2.03], "O107": [4.68, 2.03, -1.03], "Hf169": [-2.15, 2.05, 4.7], "Hf166": [-3.91, 3.54, 2.39], "O60": [-2.83, -5.06, -0.23], "Hf131": [-1.01, 5.12, 3.23], "In24": [-5.13, 3.7, -1.1], "O68": [-5.16, 4.68, 0.89], "O61": [-5.47, 3.37, -3.39], "O202": [-5.46, -5.37, -1.78]}}, "higher_forms_without_the_electronic_search": {"r²SCAN": [{"eV_higher": 0.23, "net_spin_moment_mu_B": 0, "new_bonds_angstrom": {"In17–O251": 2.09, "Hf144–O203": 2.22, "Hf147–O251": 2.08, "Hf156–O251": 2.05, "Hf169–O203": 2.53, "O201–O203": 1.52}, "broken_bonds_angstrom": {"In17–O203": 4.45, "Hf156–O203": 3.86}}, {"eV_higher": 0.38, "net_spin_moment_mu_B": 0, "new_bonds_angstrom": {"In17–O251": 2.14, "Hf156–O251": 2.16, "O203–O251": 1.5}, "broken_bonds_angstrom": {"In17–O203": 2.61}}, {"eV_higher": 0.63, "net_spin_moment_mu_B": 0, "new_bonds_angstrom": {"In3–O251": 2.28, "Hf139–O250": 2.43, "Hf139–O251": 2.09, "O237–O251": 1.52}, "broken_bonds_angstrom": {"Hf139–O237": 3.11}}, {"eV_higher": 0.68, "net_spin_moment_mu_B": 0, "new_bonds_angstrom": {"In21–O251": 2.24, "O113–O251": 1.5, "Hf144–O203": 2.18, "Hf144–O235": 2.16, "Hf156–O251": 2.13}, "broken_bonds_angstrom": {"In21–O113": 2.76, "Hf144–O188": 3.62, "Hf144–O206": 3.16}}, {"eV_higher": 0.84, "net_spin_moment_mu_B": 2, "new_bonds_angstrom": {"In13–O174": 2.17, "In17–O251": 2.15, "In29–O116": 2.38, "Hf139–O250": 2.4, "Hf144–O203": 2.19, "Hf147–O251": 2.1, "Hf156–O251": 2.21}, "broken_bonds_angstrom": {"In13–O90": 3.06, "In17–O203": 3.33, "In24–O174": 2.85, "O129–Hf147": 3.05, "Hf139–O224": 3.0, "Hf166–O197": 3.04, "Hf169–O183": 2.86}}]}}, {"charge": "−1", "formation_energy_eV": {"HSE06": 2.56, "HISS": 2.91, "r²SCAN": 1.44}, "in_HSE06": {"net_spin_moment_mu_B": 1, "atoms": [{"atom": "O251", "bonds_angstrom": {"Hf147": 2.099, "In17": 2.1, "Hf156": 2.176}, "bond_angles_degrees": [98.0, 103.0, 104.6], "iao_charge": -0.8}, {"atom": "O190", "bonds_angstrom": {"Hf147": 2.144, "Hf149": 2.159, "In31": 2.336}, "bond_angles_degrees": [87.3, 128.1, 133.0], "iao_charge": -0.59, "iao_charge_in_the_clean_stack": -0.75}, {"atom": "O129", "bonds_angstrom": {"Hf169": 2.102, "Hf166": 2.203, "Hf131": 2.293}, "bond_angles_degrees": [101.3, 110.8, 111.2], "iao_charge": -0.65, "iao_charge_in_the_clean_stack": -0.78}, {"atom": "In13", "bonds_angstrom": {"O185": 2.049, "O60": 2.087, "O84": 2.11, "O56": 2.113, "O174": 2.135}, "iao_charge": 1.18, "iao_charge_in_the_clean_stack": 1.19}, {"atom": "O90", "bonds_angstrom": {"In38": 2.075, "In1": 2.136, "Hf146": 2.208}, "bond_angles_degrees": [105.7, 110.9, 111.0], "iao_charge": -0.84, "iao_charge_in_the_clean_stack": -0.81}, {"atom": "In17", "bonds_angstrom": {"O91": 2.095, "O251": 2.1, "O225": 2.142, "O126": 2.208, "O102": 2.216, "O120": 2.227}, "iao_charge": 1.19, "iao_charge_in_the_clean_stack": 1.19}, {"atom": "O203", "bonds_angstrom": {"Hf144": 2.047, "Hf147": 2.064, "Hf156": 2.142}, "bond_angles_degrees": [107.0, 111.7, 139.2], "iao_charge": -0.74, "iao_charge_in_the_clean_stack": -0.79}, {"atom": "In24", "bonds_angstrom": {"O107": 2.035, "O202": 2.077, "O84": 2.125, "O68": 2.178, "O61": 2.477}, "iao_charge": 1.23, "iao_charge_in_the_clean_stack": 1.22}], "new_bonds_angstrom": {"In13–O174": 2.13, "In17–O251": 2.1, "In29–O116": 2.39, "Hf139–O250": 2.43, "Hf144–O203": 2.05, "Hf147–O251": 2.1, "Hf156–O251": 2.18}, "broken_bonds_angstrom": {"In13–O90": 3.16, "In17–O203": 3.35, "In24–O174": 2.91, "O129–Hf147": 3.18, "Hf139–O224": 3.1, "Hf166–O197": 3.13, "Hf169–O183": 2.98}, "largest_move_of_a_host_atom_angstrom": {"within 5 Å": 1.61, "beyond": 0.47}, "hirshfeld_spins": {"O190": 0.51, "O129": 0.38}, "hyperfine_couplings_MHz": [{"atom": "O190", "isotope": "O-17", "isotropic": -79.2, "principal_values": [-253.2, 7.1, 8.5]}, {"atom": "O129", "isotope": "O-17", "isotropic": -93.6, "principal_values": [-229.1, -26.4, -25.3]}, {"atom": "O98", "isotope": "O-17", "isotropic": -19.3, "principal_values": [-33.4, -12.4, -12.2]}, {"atom": "O243", "isotope": "O-17", "isotropic": -2.7, "principal_values": [-10.9, 1.4, 1.4]}], "localised_orbitals": [{"eV": 0.09, "spin": "up", "filling": 1.0, "share_on_the_near_atoms": 0.58, "largest_shares": {"O251": 0.24, "O126": 0.12, "O185": 0.08, "O203": 0.06}}, {"eV": 0.11, "spin": "down", "filling": 1.0, "share_on_the_near_atoms": 0.6, "largest_shares": {"O251": 0.26, "O126": 0.12, "O185": 0.08, "O203": 0.06}}], "included_correction_for_periodic_images_eV": 0.04, "near_atoms_angstrom": {"O251": [0.09, 0.15, -0.19], "Hf147": [-1.63, 0.87, 0.77], "Hf156": [1.07, -1.09, 1.31], "In17": [-0.85, -1.27, -1.43], "O203": [-0.96, -0.74, 1.88], "O126": [0.27, -2.52, 0.02], "O185": [-1.01, 2.31, -0.99], "O102": [-2.64, -0.1, -0.84], "O190": [-0.26, 2.25, 1.68], "O113": [2.72, -0.8, -0.09], "O243": [2.02, 0.7, 1.87], "In3": [0.75, 1.75, -2.17], "O120": [-0.79, 0.4, -2.89], "O237": [1.97, 2.42, -0.59], "O225": [0.56, -1.99, -2.87], "O201": [-3.29, -0.08, 1.82], "O235": [0.96, -1.48, 3.33], "O91": [-1.87, -3.1, -1.5], "Hf149": [1.27, 2.02, 3.19], "In31": [1.15, 3.79, 0.64], "Hf144": [-2.51, -1.72, 2.78], "O174": [-3.16, 2.55, 0.74], "Hf146": [-0.93, -4.05, 0.29], "In13": [-2.01, 3.98, -0.35], "O129": [-1.86, 3.09, 3.03], "O56": [-0.57, 4.88, 0.92], "In1": [-0.7, -3.92, -3.17], "O90": [0.09, -4.94, -1.46], "O84": [-3.24, 3.51, -1.99], "O107": [4.69, 2.04, -1.15], "In38": [2.14, -4.68, -1.32], "Hf169": [-1.87, 2.09, 4.87], "Hf166": [-3.91, 3.55, 2.36], "O60": [-2.84, -5.11, -0.22], "Hf131": [-0.98, 5.2, 3.25], "In24": [-5.14, 3.7, -1.05], "O68": [-5.13, 4.66, 0.9], "O61": [-5.43, 3.33, -3.49], "O202": [-5.48, -5.39, -1.8]}}, "higher_forms_without_the_electronic_search": {"HSE06": [{"eV_higher": 0.08, "net_spin_moment_mu_B": 1, "new_bonds_angstrom": {"In13–O174": 2.13, "In17–O251": 2.14, "In29–O116": 2.5, "Hf144–O203": 2.13, "Hf147–O251": 2.19, "Hf156–O251": 2.23}, "broken_bonds_angstrom": {"In13–O90": 3.19, "In17–O203": 3.03, "In24–O174": 3.03, "O129–Hf147": 3.32, "Hf144–O188": 3.18, "Hf166–O197": 2.94}}], "r²SCAN": [{"eV_higher": 0.15, "net_spin_moment_mu_B": 1, "new_bonds_angstrom": {"In13–O174": 2.14, "In17–O251": 2.14, "In29–O116": 2.43, "Hf144–O203": 2.13, "Hf147–O251": 2.18, "Hf156–O251": 2.23}, "broken_bonds_angstrom": {"In13–O90": 3.09, "In17–O203": 3.08, "In24–O174": 2.98, "O129–Hf147": 3.29, "Hf144–O188": 3.05}}]}}, {"charge": "−2", "formation_energy_eV": {"HSE06": 3.56, "HISS": 4.25, "r²SCAN": 1.84}, "in_HSE06": {"net_spin_moment_mu_B": 0, "atoms": [{"atom": "O251", "bonds_angstrom": {"In17": 2.094, "Hf147": 2.207, "Hf156": 2.224, "In3": 2.441}, "bond_angles_degrees": [95.1, 98.5, 100.6, 101.6, 107.8, 143.4], "iao_charge": -0.82}, {"atom": "In13", "bonds_angstrom": {"O185": 2.064, "O60": 2.069, "O174": 2.11, "O84": 2.118, "O56": 2.12}, "iao_charge": 1.18, "iao_charge_in_the_clean_stack": 1.19}, {"atom": "O90", "bonds_angstrom": {"In38": 2.08, "In1": 2.136, "Hf146": 2.184}, "bond_angles_degrees": [105.0, 106.6, 109.7], "iao_charge": -0.83, "iao_charge_in_the_clean_stack": -0.81}, {"atom": "In17", "bonds_angstrom": {"O251": 2.094, "O91": 2.1, "O225": 2.148, "O102": 2.199, "O126": 2.222, "O120": 2.249}, "iao_charge": 1.17, "iao_charge_in_the_clean_stack": 1.19}, {"atom": "O203", "bonds_angstrom": {"Hf144": 2.029, "Hf147": 2.063, "Hf156": 2.089}, "bond_angles_degrees": [110.4, 113.8, 135.8], "iao_charge": -0.73, "iao_charge_in_the_clean_stack": -0.79}, {"atom": "In24", "bonds_angstrom": {"O107": 2.041, "O202": 2.077, "O84": 2.122, "O68": 2.179, "O61": 2.436}, "iao_charge": 1.21, "iao_charge_in_the_clean_stack": 1.22}, {"atom": "O174", "bonds_angstrom": {"Hf166": 2.077, "In13": 2.11, "Hf147": 2.269}, "bond_angles_degrees": [96.1, 106.2, 132.6], "iao_charge": -0.82, "iao_charge_in_the_clean_stack": -0.8}, {"atom": "O129", "bonds_angstrom": {"Hf169": 2.009, "Hf131": 2.108, "Hf166": 2.129}, "bond_angles_degrees": [106.9, 107.5, 127.5], "iao_charge": -0.75, "iao_charge_in_the_clean_stack": -0.78}], "new_bonds_angstrom": {"In3–O251": 2.44, "In13–O174": 2.11, "In17–O251": 2.09, "In29–O116": 2.46, "Hf144–O203": 2.03, "Hf147–O251": 2.21, "Hf156–O251": 2.22}, "broken_bonds_angstrom": {"In13–O90": 3.19, "In17–O203": 3.11, "In24–O174": 3.05, "O129–Hf147": 3.44, "Hf144–O188": 3.12}, "largest_move_of_a_host_atom_angstrom": {"within 5 Å": 1.36, "beyond": 0.79}, "included_correction_for_periodic_images_eV": 0.12, "near_atoms_angstrom": {"O251": [0.31, 0.16, -0.33], "Hf147": [-1.44, 0.94, 0.75], "O203": [-0.78, -0.8, 1.65], "In17": [-0.77, -1.27, -1.42], "Hf156": [1.24, -1.1, 1.24], "O126": [0.41, -2.57, -0.06], "O102": [-2.52, -0.08, -0.81], "O190": [-0.07, 2.21, 1.53], "O185": [-0.98, 2.32, -1.0], "In3": [0.81, 1.7, -2.16], "O243": [2.14, 0.62, 2.03], "O113": [2.98, -0.6, -0.01], "O120": [-0.77, 0.41, -2.92], "O237": [2.05, 2.51, -0.68], "O225": [0.6, -1.98, -2.91], "O201": [-3.01, -0.03, 2.08], "O235": [0.95, -1.5, 3.3], "O91": [-1.82, -3.08, -1.55], "Hf144": [-2.23, -1.8, 2.65], "O174": [-3.05, 2.54, 0.85], "Hf146": [-0.87, -4.06, 0.23], "In13": [-2.01, 3.97, -0.31], "O129": [-1.93, 3.3, 3.21], "O56": [-0.57, 4.91, 0.92], "In1": [-0.68, -3.91, -3.19], "O84": [-3.24, 3.49, -1.97], "O90": [0.1, -4.96, -1.5], "In38": [2.13, -4.58, -1.31], "O107": [4.72, 1.99, -1.04], "Hf169": [-2.06, 1.99, 4.72], "Hf166": [-3.89, 3.59, 2.44], "O60": [-2.8, -5.12, -0.27], "Hf131": [-1.0, 5.2, 3.23], "In24": [-5.14, 3.69, -1.05], "O68": [-5.12, 4.69, 0.89], "O61": [-5.45, 3.3, -3.43], "O202": [-5.47, -5.41, -1.81]}}, "change of HSE06's formation energy in a cell of twice the area, eV": -0.03, "higher_forms_without_the_electronic_search": {"HSE06": [{"eV_higher": 0.14, "net_spin_moment_mu_B": 0, "new_bonds_angstrom": {"In3–O251": 2.37, "In17–O251": 2.08, "In21–O251": 2.18, "Hf144–O203": 2.07, "Hf144–O235": 2.15, "Hf156–O251": 2.13}, "broken_bonds_angstrom": {"In21–O113": 2.68, "Hf144–O188": 3.65, "Hf144–O206": 3.16}}]}}], "to_add_to_HSE06's_formation_energies_eV": {"with O from amorphous HfO₂ that is in equilibrium with the element Hf": 5.2}, "agreement_of_the_functionals": {"formation_energies_of_one_sign": "3 of 5"}, "run_times": ["r²SCAN relaxation in our DFT code, 30 runs (250 to 251 atoms): 114 to 1,235 s each on 16 vCPUs (AMD EPYC, AMD EPYC 9755, Intel Xeon, Intel Xeon 6975P-C, Intel Xeon Platinum 8259CL).", "search of the defect's forms with the learned potential PET-MAD, 2 runs (251 atoms): 441 to 471 s each on 16 vCPUs (AMD EPYC).", "r²SCAN single point with a search for lower states in our DFT code, 7 runs (250 to 251 atoms): 163 to 384 s each on 32 vCPUs (AMD EPYC, AMD EPYC 9755, Intel Xeon).", "r²SCAN rough single points on the proposed forms in our DFT code, 5 runs (251 atoms): 188 to 402 s each on 16 vCPUs (AMD EPYC, AMD EPYC 9755, Intel Xeon).", "r²SCAN relaxation in our DFT code, 3 runs (250 to 251 atoms): 18 to 28 s each on one H100.", "relaxations with a learned potential, and not DFT, 10 runs (251 atoms): 10 to 20 s each on one shared H100.", "HSE06 relaxation in our DFT code (250 atoms): 29 s on one H200.", "HSE06 single point with a search for lower states in our DFT code (250 atoms): 55 s on one H200.", "HSE06 relaxation in our DFT code, 9 runs (251 atoms): 345 to 3,903 s each on 32 vCPUs (AMD EPYC, Intel Xeon).", "HSE06 single point with a search for lower states in our DFT code, 8 runs (251 atoms): 59 to 362 s each on one H100.", "HISS single point with a search for lower states in our DFT code, 5 runs (251 atoms): 80 to 96 s each on one H100.", "HISS single point with a search for lower states in our DFT code (250 atoms): 83 s on one H200.", "TASK single point with a search for lower states in our DFT code, 5 runs (251 atoms): 17 to 28 s each on one H100.", "TASK single point with a search for lower states in our DFT code (250 atoms): 154 s on 32 vCPUs (AMD EPYC).", "HSE06 relaxation in our DFT code (500 atoms): 877 s on 60 vCPUs (Intel Xeon).", "HSE06 relaxation in our DFT code, 5 runs (501 atoms): 84 to 245 s each on one H100."]}